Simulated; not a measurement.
{"formula": "LiMn(SO4)F", "space_group": "P-1", "property": "relaxed structure and formation energy", "method": {"name": "r²SCAN+U (U = 1.7 eV on Mn)", "program": "dft", "known_error": "On oxides and halides with a U in our tests, it missed measured formation enthalpies by 0.03 eV per atom and volumes by 1% on average. Its competing phases and elements may have used any of our builds. Put on one zero, their energies agreed within 0.13 meV per atom in nine of ten, but about one magnetic run in fifty ended in another state."}, "notes": ["A learned potential took the relaxation's first steps, and DFT finished it. No distortion of lower symmetry was looked for, except any that an order of spins or orbitals brings, so the crystal may be unstable against one.", "The hull is built from a list of measured and predicted phases of these elements, in the same method. Most of those were relaxed by a learned potential and then loosely by DFT, which in a few left the potential's cell as it was.", "The energies of the metals with a U, and of O₂, F₂ and Cl₂, each have a shift that is fitted to measured formation enthalpies.", "In our tests on fluorides of Cr and Co, the method favoured the metal's higher valence by about 0.2 eV per metal atom, which bears on the energy above the hull.", "A label such as Mn1 counts that element's sites, in the structure's order.", "The formation energy is relative to bcc Li, Mn's fitted energy, orthorhombic S₈, O₂'s fitted energy and F₂'s fitted energy.", "Our list of phases has no other structure of this formula, so none was compared.", "Its gap is called direct or indirect in the zone of the magnetic cell, which is twice as large as the crystal's primitive cell and folds its bands.", "In our tests on oxides of divalent Mn or Ni, the gap in r²SCAN with a U was mostly too narrow, by up to 1.8 eV.", "r²SCAN+U can choose the wrong magnetic order, or give one to a crystal that really has none."], "structure": {"cell": {"a": 5.193, "b": 5.613, "c": 7.421, "alpha": 106.43, "beta": 108.64, "gamma": 97.8}, "sites": [["Li", "2i", 0.2727, 0.638, 0.3067], ["Mn", "1a", 0, 0, 0], ["Mn", "1b", 0, 0, 0.5], ["S", "2i", 0.3239, 0.6368, 0.7489], ["O", "2i", 0.0888, 0.6423, 0.8216], ["O", "2i", 0.2828, 0.7656, 0.5959], ["O", "2i", 0.3297, 0.3675, 0.6509], ["O", "2i", 0.4068, 0.2378, 0.0806], ["F", "2i", 0.1327, 0.9059, 0.2599]], "relaxed_in": "r²SCAN+U (U = 1.7 eV on Mn)", "before_relaxation": {"source": "a calculated one from the Materials Project", "space_group": "P-1", "cell": {"a": 5.277, "b": 5.671, "c": 7.574, "alpha": 107.14, "beta": 108.42, "gamma": 96.34}, "sites": [["Li", "2i", 0.2607, 0.62, 0.2928], ["Mn", "1a", 0, 0, 0], ["Mn", "1b", 0, 0, 0.5], ["S", "2i", 0.3266, 0.6311, 0.7428], ["O", "2i", 0.1073, 0.6507, 0.8286], ["O", "2i", 0.2736, 0.752, 0.5878], ["O", "2i", 0.3284, 0.3589, 0.6491], ["O", "2i", 0.3997, 0.2488, 0.0998], ["F", "2i", 0.1212, 0.8985, 0.2545]]}}, "values": {"formation_energy_eV_per_atom": -2.172, "energy_above_hull_meV_per_atom": 9, "band_gap_eV": 4.84, "gap_is_direct": false, "least_direct_gap_eV": 4.9, "density_g_per_cm3": 3.09, "volume_Å3_per_atom": 11.9, "magnetic_order": "antiferromagnetic", "kind_of_order_is_decided_in_this_method": true, "net_moment_μB_per_formula_unit": 0.0, "dimensions_of_bonding": 3, "is_polar": false, "nearest_neighbours_Å": {"S–O": 1.47, "Li–F": 1.83, "Mn–F": 2.07}, "neighbours": {"Li": "1 F at 1.83 Å and 3 O (1 at 1.99, 1 at 2.03 and 1 at 2.04 Å) [LiFO₃, with angles of 90 to 133°; 1 more O at 2.72 Å]", "Mn1 and Mn2": "2 F at 2.07 Å and 4 O at 2.14 to 2.27 Å [MnF₂O₄ octahedron, angles 80 to 100°]", "S": "4 O (1 at 1.47, 1 at 1.48 and 2 at 1.49 Å)", "O1, O2 and O3": "1 S at 1.48 to 1.49 Å, 1 Li at 1.99 to 2.04 Å and 1 Mn at 2.19 to 2.27 Å", "O4": "1 S at 1.47 Å and 1 Mn at 2.14 Å (S–O–Mn 142°)", "F": "1 Li at 1.83 Å and 2 Mn at 2.07 Å"}, "shortest_distances_of_other_pairs_Å": {"Li–Mn": 2.94, "Mn–Mn": 3.71, "Li–Li": 3.92}, "lowest_mixture_of_other_formulas": [{"formula": "Li2Mn(SO4)2", "space_group": "P2_1/c", "share_of_atoms": 0.812, "formation_energy_eV_per_atom": -2.003}, {"formula": "MnF2", "space_group": "P4_2/mnm", "share_of_atoms": 0.188, "formation_energy_eV_per_atom": -2.953, "structure_is_from": "the Materials Project"}], "energy_above_that_mixture_meV_per_atom": 9}, "notes_on_the_results": {"notes": ["Through its 3 O and 1 F, Li shares an edge with 1 Mn, and corners with 3 Mn and 3 S. Through its 4 O and 2 F, Mn1 shares corners with 4 Li, 2 Mn (Mn–F–Mn 127°) and 4 S. Through its 4 O and 2 F, Mn2 shares edges with 2 Li, and corners with 2 Li, 2 Mn (Mn–F–Mn 127°) and 4 S. Through its 4 O, S shares corners with 3 Li and 4 Mn.", "Occupations of the d shells' natural orbitals, out of 1 for each spin, with U = 1.7 eV on Mn: Mn1, majority 1.00 × 3, 0.99 × 2 and minority 0.08, 0.07, 0.02 × 3; Mn2, majority 1.00 × 3, 0.99 × 2 and minority 0.08, 0.07, 0.02 × 3."]}, "run_times": {"relaxation_and_ground_state": ["The learned potential PET-OMat, first guess at the structure, which DFT may not use (16 atoms): 14 s on 4 vCPUs (Intel Xeon).", "r²SCAN+U single point, 5 runs (16 atoms, 48 k-points, spin-polarised): from 9 s (light settings) to 14 s on 4 vCPUs (Intel Xeon), summing to 59 s.", "r²SCAN+U single point, 15 runs (spin-polarised): from 6 s (32 atoms, 24 k-points, light settings) to 59 s (32 atoms, 120 k-points) on 16 vCPUs (Intel Xeon), summing to 3.9 min.", "r²SCAN+U relaxation (16 atoms, 48 k-points, spin-polarised, 7 steps): 14 s on 16 vCPUs (Intel Xeon).", "r²SCAN+U single point with band energies, 2 runs (32 atoms, 120 k-points, spin-polarised): 81 s (bands at 29 k-points) and 95 s (bands at 117 k-points) on 16 vCPUs (Intel Xeon).", "Together these used 2.0 vCPU-hours."]}}